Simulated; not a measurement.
{"formula": "RbCeMnTe3", "space_group": "Cmcm", "property": "magnetic ordering temperature, exchange couplings and magnons", "method": {"name": "r²SCAN+rVV10 fit to collinear orders' energies, with a classical Monte Carlo", "program": "The DFT code and UppASD 6.0.2", "known_error": "On insulators in our tests, it came within a quarter of the measured ordering temperature for 8 of 17, and was mostly too high."}, "notes": ["These values belong to the calculated collinear order, which may well not be the real one, and another order would have others.", "The couplings are from the energies of collinear orders, with the relaxed crystal held. 14 runs were made, in cells of up to 24 atoms. The k-meshes have 24 to 81 points.", "The Curie–Weiss temperature is much rougher than an ordering temperature, and can have the wrong sign where couplings compete.", "For Cr, Mn, Fe and Ni, r²SCAN's couplings are about 1.2 to 2.2 times too strong (judging by Alaei et al., arXiv:2504.15764). Classical spins order too low, which partly hides that in the temperature.", "The remaining notes are on the crystal's structure and ground state.", "r²SCAN leaves the 4f electron of trivalent Ce at the Fermi level, which can make an insulator a metal. A partly filled 4f shell has several states in r²SCAN, and a calculation can end in one that is up to 0.1 eV per atom above the lowest.", "r²SCAN+rVV10 can choose the wrong magnetic order, or give one to a crystal that really has none."], "caution": "Some of these results are doubtful; see the notes after them.", "structure": {"cell": {"a": 4.562, "b": 15.774, "c": 12.108}, "sites": [["Rb", "4c", 0, 0.2546, 0.25], ["Ce", "4a", 0, 0, 0], ["Mn", "4c", 0, 0.5381, 0.25], ["Te", "4c", 0, 0.9362, 0.25], ["Te", "8f", 0, 0.3672, 0.5642]], "relaxed_in": "r²SCAN+rVV10", "starting_structure": "a calculated one from the Open Quantum Materials Database"}, "values": {"neel_temperature_K": null}, "ground_state": {"method": "r²SCAN+rVV10", "program": "dft", "energy_above_hull_meV_per_atom": 5, "magnetic_order": "antiferromagnetic"}, "notes_on_the_results": {"notes": ["Those differ slightly, which adds to the error of any difference between the runs, and can by itself fail a check.", "Because of the f moments of Ce, none of the figures below is given as a value.", "They are fitted to E = −Σ J e·e over pairs of unit vectors, so a positive J favours parallel spins. There are 8 couplings, out to 7.9 Å, which take in those of longer bonds. Of the couplings, 4 are too small to tell from none, and taken as none. The fit has no separate term for one bond within that reach, at 7.51 Å, so its coupling is either missing or taken in by others. The fit misses the energies by 0.23 meV per spin, where those energies span 26 meV per spin. The spins are Ce 1.0 and Mn 5.0 μB, by the orders' net moments. Spin–orbit coupling is left out, and the functional describes the f moments of Ce badly, so what follows may be far from the truth.", "The chief couplings in meV, each with the first atom's number of such neighbours and how their spins lie: Ce–Mn +3.4 (4 at 3.84 Å, half opposed); Mn–Mn −11.8 (2 at 4.56 Å, opposed), −3.1 (2 at 6.17 Å, parallel), −3.6 (4 at 7.68 Å, opposed).", "All of one atom's couplings add up to: Ce 0.00, Mn +32.0 meV. In such a sum each counts as positive where it favours this order. In the model, parallel spins lie 12 meV per spin above this order, with the structure held.", "Cooled in UppASD, the model ends in a spiral or canted state, 0.60 meV per spin below this order. That gain is 7.0% of the cooled state's energy. In that state the Ce–Mn pairs at 3.84 Å that are opposed in this order have a mean cosine of +0.18, and the Ce–Mn pairs at 3.84 Å that are parallel in this order have a mean cosine of +0.18.", "In a classical Monte Carlo (UppASD) the cooled state orders at 49 K, against 124 K in mean field. That state isn't the collinear order that was calculated. In one direction its order has next to no stiffness, since its layers or chains are hardly coupled or since couplings cancel, and a lone layer or chain of such spins never quite orders. So the Monte Carlo's figure is only an estimate: the temperature at which the order spreads across the finite sample that was simulated, or across one of its layers. Whether and where the real crystal orders would depend on its anisotropy and on quantum fluctuations, which are left out. The Curie–Weiss temperature is −145 K for these classical spins.", "With the same couplings, quantum spins that all had one S would have mean-field and Curie–Weiss temperatures (S + 1)/S times as large as these classical ones. But the model's moments differ in size, and if the real spins do too, no such factor holds.", "The remaining notes are on the crystal's structure and ground state.", "Beside the open 4f shell of trivalent Ce, the gap in r²SCAN+rVV10 usually opens at the 4f levels, and one of this size was typically a third of HSE06's in our tests."]}, "run_times": {"this_property": ["r²SCAN+rVV10 single point, 11 runs (spin-polarised): from 58 s (12 atoms, 81 k-points) to 5.5 min (24 atoms, 24 k-points) on 16 vCPUs, summing to 36 min.", "r²SCAN+rVV10 single point, 3 runs (24 atoms, 24 k-points, spin-polarised): 37 to 78 s each on 16 vCPUs (Intel Xeon), summing to 2.9 min.", "UppASD, classical Heisenberg Monte Carlo temperature scan with the model's ground state (8 spins and 32 couplings per cell, supercells of some thousands of spins): 2.5 min on 16 vCPUs (AMD EPYC).", "Together these used 11 vCPU-hours."]}}